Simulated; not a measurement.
{"formula": "BaMg2Bi2", "space_group": "P-3m1", "property": "quasiparticle band gap", "method": {"name": "G₀W₀ from r²SCAN, without phonons or spin–orbit coupling, but for the values that name the coupling", "program": "dft", "known_error": "In our tests on nine simple compounds of Tl, Pb or Bi, G₀W₀ from r²SCAN was 0.3 eV too wide on average with spin–orbit coupling."}, "notes": ["For the gap with spin–orbit coupling, each band edge is moved as the coupling moves it in r²SCAN.", "The DFT code gives the quasiparticle levels, and our own scripts extrapolate them in plane waves and k-points and interpolate them onto a denser mesh of k-points.", "The remaining notes are on the crystal's structure and ground state.", "The ground state's two gaps alone don't show whether spin–orbit coupling has inverted the bands."], "values": {"band_gap_eV": 1.42, "gap_type": "direct", "valence_top_at": "Γ", "conduction_bottom_at": "Γ", "least_direct_gap_eV": 1.42, "numerical_error_eV": 0.06, "quasiparticle_weight_at_valence_top": 0.77, "quasiparticle_weight_at_conduction_bottom": 0.79, "gap_between_the_same_states_in_r²SCAN_eV": 1.14, "gap_between_the_same_states_with_bare_exchange_eV": 5.2, "band_gap_with_spin_orbit_eV": 0.85, "least_direct_gap_with_spin_orbit_eV": 0.85}, "structure": {"cell": {"a": 4.864, "c": 8.247}, "sites": [["Ba", "1a", 0, 0, 0], ["Mg", "2d", "1/3", "2/3", 0.3778], ["Bi", "2d", "1/3", "2/3", 0.7357]], "relaxed_in": "r²SCAN+rVV10", "starting_structure": "a measured one from the Crystallography Open Database"}, "ground_state": {"method": "r²SCAN+rVV10", "program": "dft", "energy_above_hull_meV_per_atom": 0, "band_gap_eV": 1.06, "band_gap_with_spin_orbit_eV": 0.47, "magnetic_order": "none"}, "notes_on_the_results": {"notes": ["G₀W₀ starts from r²SCAN without rVV10, whose gap on this structure is 1.09 eV.", "In r²SCAN+rVV10 the conduction-band bottom lies elsewhere, at M. G₀W₀ puts the band there 0.09 eV above its own bottom.", "On 144 k-points, with the screening and the empty bands cut off at 100 eV, G₀W₀'s gap is an unconverged 1.38 eV. Extrapolating the mesh, from 64 and 144 points, changes that by +0.01 eV. Extrapolating the basis, by runs with harder PAW files and cutoffs of up to 260 eV on a coarser mesh, and by a remainder that is fitted to higher cutoffs in small cells, changes it by +0.02 eV. The numerical error is about ±0.06 eV, mostly from the basis.", "With the coupling, r²SCAN's least direct gap is 0.57 eV. Its bands are taken not to be inverted, since the states on the gap's two sides don't exchange their weights on the elements."]}, "run_times": {"this_property": ["G₀W₀@r²SCAN quasiparticle energies with their ground state, 5 runs (5 atoms): from 7 s (4 k-points, 414 bands, 100 eV screening cutoff) to 40 s (4×4×4 k-mesh, 414 bands, 100 eV screening cutoff) on 4 vCPUs (Intel Xeon), summing to 1.8 min.", "G₀W₀@r²SCAN quasiparticle energies with their ground state (5 atoms, 144 k-points, 414 bands, 100 eV screening cutoff): 40 s on 16 vCPUs (Intel Xeon).", "r²SCAN+rVV10 single point with band energies (5 atoms, 75 k-points, bands at 27 k-points): 7 s on 4 vCPUs (Intel Xeon).", "r²SCAN single point, 2 runs (5 atoms): 4 s (75 k-points) and 6 s (288 k-points) on 4 vCPUs (AMD EPYC).", "r²SCAN single point with band energies, 3 runs (5 atoms, 75 k-points): from 5 s (bands at 12 k-points) to 8 s (bands at 68 k-points) on 4 vCPUs (AMD EPYC), summing to 19 s.", "r²SCAN+SOC single point with band energies (5 atoms, 75 k-points, with a search for the band edges over many further k-points): 9 s on 16 vCPUs (Intel Xeon).", "r²SCAN+SOC single point with band energies (5 atoms, 75 k-points, bands at 9 k-points): 14 s on 4 vCPUs (Intel Xeon).", "r²SCAN single point with band energies (5 atoms, 75 k-points, bands at 9 k-points): 7 s on 4 vCPUs (Intel Xeon).", "Together these used 24 vCPU-minutes."]}}